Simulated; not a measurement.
{"formula": "LiCaPuO5", "space_group": "C2/c", "property": "Bader charges", "method": {"name": "r²SCAN+U (U = 1 eV on Pu), with Bader's analysis of the density", "program": "our DFT code", "known_error": "In our tests on over 100 crystals, our DFT code's and VASP's mean charges of an element differed by 0.01 e in the median, and by about 0.3 e at most, in perchlorates, where our DFT code's match a calculation with all the electrons."}, "notes": ["Sites are numbered by element in the order of the structure's list, and are given only where an element's atoms differ by 0.05 e or more.", "A Bader charge is not an oxidation state: in a salt it's usually smaller, and in an alloy it also counts how the atoms share the space.", "Our own script averages the atoms' charges, and gives any maximum of the density on a bond between two like atoms of a non-metal or metalloid to those atoms.", "The values leave out spin–orbit coupling.", "The remaining notes are on the crystal's structure and ground state.", "With spin–orbit coupling a gap in r²SCAN+U is usually too narrow, so it needn't be nearer the real one than the gap without.", "r²SCAN+U can choose the wrong magnetic order, or give one to a crystal that really has none."], "caution": "The crystal's structure or ground state is in some doubt; see the notes after the results.", "values": {"mean_charges_e": {"Li": 0.9, "Ca": 1.65, "Pu": 2.77, "O": -1.06}, "charges_of_unlike_sites_e": {"O1": -1.1, "O2": -1.02, "O3": -1.09}, "mean_basin_volumes_Å3": {"Li": 3.0, "Ca": 13.3, "Pu": 13.0, "O": 16.2}}, "structure": {"cell": {"a": 6.744, "b": 9.195, "c": 7.826, "beta": 114.41}, "sites": [["Li", "4e", 0, 0.0567, 0.25], ["Ca", "4e", 0, 0.4196, 0.25], ["Pu", "4c", 0.25, 0.25, 0], ["O", "4e", 0, 0.6668, 0.25], ["O", "8f", 0.0351, 0.2032, 0.0879], ["O", "8f", 0.2475, 0.4454, 0.0987]], "relaxed_in": "r²SCAN+U (U = 1 eV on Pu)", "starting_structure": "a calculated one from the Alexandria database"}, "ground_state": {"method": "r²SCAN+U", "program": "our DFT code", "energy_above_hull_meV_per_atom": 52, "magnetic_order": "antiferromagnetic"}, "notes_on_the_results": {"notes": ["The remaining notes are on the crystal's structure and ground state.", "The ground state's moments on plutonium are the spins alone, without the orbital moments that spin–orbit coupling brings. The real moments on plutonium, and their order, may be quite different, or they may vanish."]}, "run_times": {"this_property": ["Our DFT code, r²SCAN+U single point with Bader charges (16 atoms, 180 k-points, spin-polarised): 30 s on 16 vCPUs (AMD EPYC)."]}}